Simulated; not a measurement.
{"formula": "TbFeO3", "space_group": "Pnma", "property": "relaxed structure and ground state", "method": {"name": "RPBE", "program": "our DFT code", "in_general": "The crystal is relaxed with density functional theory in our DFT code, a plane-wave PAW code, using RPBE, a GGA functional, with spin. DFT starts from a learned potential's guess (PET-MAD or PET-OMat) where that lies near the starting structure, and from the starting structure too where the guess goes far. A few collinear magnetic orders are tried wherever a moment survives, and the relaxation keeps the starting symmetry unless such an order lowers it. All this is at 0 K, for perfectly ordered crystals, without zero-point energy, spin–orbit coupling, a Hubbard U or long-range dispersion forces.", "caveats": ["Holding 4f in the core can leave false steps in formation energy against La and Lu, which keep it in the valence. We haven't measured them in RPBE. A frozen 4f shell overstates the lanthanides' contraction. In our r²SCAN tests against measured cells, insulators' volumes were typically 2% too large with Pr or Nd and 1 to 2% too small with Dy to Tm, against 0.5% too large with Y, La or Lu.", "Our PAW files hold the 4f electrons of Tb in the core, as those of a trivalent ion, so its 4f moments and levels are left out unless a method treats that shell by name."]}, "notes": ["Tb is calculated as trivalent, with its 4f electrons held in the core, so their moment and levels are left out. Its PAW file is pslibrary's, regenerated by Quantum ESPRESSO 7.5's atomic code with an added f projector that was set by agreement with VASP.", "Holding 4f in the core can leave false steps in formation energy against La and Lu, which keep it in the valence. We haven't measured them in RPBE. A frozen 4f shell overstates the lanthanides' contraction. In our r²SCAN tests against measured cells, insulators' volumes were typically 2% too large with Pr or Nd and 1 to 2% too small with Dy to Tm, against 0.5% too large with Y, La or Lu."], "values": {"volume_Å3_per_atom": 11.87, "density_g_per_cm3": 7.35, "formation_energy_eV_per_atom": -2.262, "band_gap_eV": 0.76, "least_direct_gap_eV": 0.76, "magnetic_order_without_4f_moments": "antiferromagnetic", "net_spin_moment_without_4f_moments_μB_per_formula_unit": 0.0, "largest_atomic_spin_moment_without_4f_moments_μB": 3.61}, "structure": {"cell": {"a": 5.71, "b": 7.756, "c": 5.36}, "sites": [["Tb", "4c", 0.0707, 0.25, 0.4798], ["Fe", "4a", 0, 0, 0], ["O", "4c", 0.4605, 0.25, 0.6124], ["O", "8d", 0.1946, 0.5579, 0.6956]], "relaxed_in": "RPBE", "starting_structure": "a measured one from the Crystallography Open Database", "before_relaxation": {"space_group": "Pnma", "cell": {"a": 5.602, "b": 7.635, "c": 5.326}, "sites": [["Tb", "4c", 0.066, 0.25, 0.4815], ["Fe", "4a", 0, 0, 0], ["O", "4c", 0.458, 0.25, 0.61], ["O", "8d", 0.194, 0.553, 0.692]]}}, "measured": ["Measured at an unlisted temperature: a = 5.602 Å, b = 7.635 Å and c = 5.326 Å (Bertaut et al., Solid State Communications, 1967; COD 1008091). The relaxed volume is 4.2% larger. In the measured cell, the relaxed fractional coordinates put every atom within 0.05 Å of its measured place."], "notes_on_the_results": {"notes": ["Relaxed TbFeO₃: space group Pnma, 20 atoms in the primitive cell, 11.87 Å³ per atom, 7.35 g/cm³", "Neighbours: Tb has 8 O at 2.27 to 2.75 Å [1 more O at 3.24 Å]. Fe has 6 O (2 at 2.02, 2 at 2.04 and 2 at 2.08 Å) [FeO₆ octahedron]. O1 has 2 Fe at 2.04 Å (143° apart) and 2 Tb at 2.27 and 2.34 Å. O2 has 2 Fe at 2.02 and 2.08 Å (145° apart) and 3 Tb (1 at 2.32, 1 at 2.52 and 1 at 2.75 Å). The shortest Tb–Fe distance is 3.13 Å, Tb–Tb 3.77 Å and Fe–Fe 3.88 Å.", "Formation energy: −2.262 eV per atom, from hcp Tb (space group P6_3/mmc), ferromagnetic bcc Fe (space group Im-3m) and O₂ molecules.", "Magnetism: antiferromagnetic, with no net moment. Spins are opposed in all of the Fe–Fe pairs at 3.88 Å and in all at 3.92 Å. The spins form alternating (110) layers, 2.3 Å apart. The pairs that O bridges at over 140° are Fe–O–Fe at 3.88 Å (143°) and 3.92 Å (145°), all opposed. The moments within atomic spheres, whose radii are about 0.4 of each atom's shortest bond and so grow with it, are Fe ±3.61 μB. Tb's 4f moment is left out, since its 4f electrons are held in the core.", "This is the lowest state found from 25 collinear starts. On one structure close to the final one, rougher runs with fewer k-points give the states these energies in meV per Fe, by the share of Fe–Fe pairs that are opposed: this order (all at 3.88 Å and all at 3.92 Å), −280; none at 3.88 Å and all at 3.92 Å, −192; half at 3.88 Å and half at 3.92 Å, −136; none at 3.88 Å and half at 3.92 Å, −94; parallel, 0. With each relaxed and with the full k-points, this state lies 242 meV per Fe below parallel spins. The list leaves out further states, from −85 up. In the list, the state at 0 is a metal.", "Band gap (RPBE): 0.76 eV, direct, at the zone-boundary point k = (0, 0.5, 0.5). Here k is in the reciprocal axes of the conventional cell."]}, "run_times": {"this_calculation": ["The learned potential PET-OMat, first guess at the structure, which DFT may not use (20 atoms): 7 s on 4 vCPUs (AMD EPYC).", "Our DFT code, RPBE single point, 17 runs: from 10 s (20 atoms, 72 k-points, light settings) to 1.9 min (40 atoms, 36 k-points, spin-polarised, light settings) on 4 vCPUs, summing to 10 min.", "Our DFT code, RPBE single point, 16 runs (spin-polarised): from 11 s (40 atoms, 36 k-points, light settings) to 32 s (20 atoms, 420 k-points) on 16 vCPUs, summing to 4.9 min.", "Our DFT code, RPBE relaxation, 3 runs (20 atoms, spin-polarised): from 45 s (72 k-points, 8 steps) to 2.0 min (180 k-points, 11 steps) on 16 vCPUs (AMD EPYC), summing to 4.0 min.", "Our DFT code, RPBE single point with band energies, 2 runs (20 atoms, 180 k-points, spin-polarised): 21 s (bands at 39 k-points) and 68 s (bands at 166 k-points) on 16 vCPUs.", "Together these used 3.5 vCPU-hours."]}}